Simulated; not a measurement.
{"formula": "InSiSe3", "space_group": "C2/m", "property": "phonon spectrum", "method": {"name": "harmonic phonons by finite displacements in r²SCAN+rVV10", "program": "Our DFT code for the forces and phonopy 4.13 for the interpolation, with our own scripts for the force constants and sums", "known_error": "In our tests of r²SCAN, 11 of 136 crystals with a measured structure had an imaginary mode, and in 7 crystals whose lowest mode was at 20i to 73i cm⁻¹, VASP's lay within 9 cm⁻¹ of it."}, "notes": ["The force constants are from frozen waves at 6 distinct wavevectors, on a superlattice that is at least 7 Å across.", "The LO–TO splitting is from Born charges and ε∞ found by perturbation theory in our DFT code with r²SCAN.", "The optical frequencies at Γ are without the shift of the longitudinal modes.", "The zone's boundary is listed only where a wave doubles the cell.", "The dispersion's lines are in the reciprocal axes of the conventional cell, and run from Γ up to the wave that doubles the primitive cell. A point with * is interpolated, which is least sure for the lowest branches, and can make a real mode imaginary. At ζ = 0 the longitudinal modes have their shift for that direction. On a superlattice under 10 Å across, a low mode with * can be off by half or more, as one was in our test of HfVGe. A mode with * that lies below the lowest calculated one may be the interpolation's own error.", "A negative frequency is an imaginary one.", "Wavevectors q are in the reciprocal axes of the conventional cell."], "caution": "Some of these results are doubtful; see the notes after them.", "values": {"has_imaginary_modes": true, "most_imaginary_frequency_cm-1": -19, "most_imaginary_at": "q = (1, 0, 0)", "highest_frequency_cm-1": 462, "optical_frequencies_at_gamma_cm-1": [32, 45, 50, 66, 72, 76, 86, 87, 103, 114, 115, 119, 136, 145, 155, 159, 170, 187, 198, 208, 223, 315, 318, 393, 403, 449, 458], "highest_longitudinal_frequency_at_gamma_cm-1": 462, "frequencies_at_zone_boundary_cm-1": {"q = (1, 0, 0)": [-19, 29, 36, 40, 56, 58, 64, 71, 79, 86, 96, 107, 108, 109, 125, 136, 140, 145, 157, 170, 185, 206, 215, 218, 315, 319, 404, 417, 453, 457], "q = (1, 0, 1/2)": [-18, 29, 37, 37, 56, 62, 68, 69, 74, 90, 94, 107, 108, 108, 124, 138, 141, 144, 155, 173, 185, 206, 215, 218, 316, 317, 406, 414, 454, 459], "q = (0, 0, 1/2)": [21, 23, 28, 29, 36, 56, 60, 72, 75, 82, 87, 103, 110, 118, 119, 137, 144, 156, 158, 171, 196, 198, 212, 223, 316, 316, 397, 404, 458, 461], "q = (1/2, 1/2, 0)": [40, 53, 57, 71, 77, 83, 89, 93, 100, 116, 127, 129, 141, 145, 151, 154, 160, 165, 167, 174, 183, 201, 210, 212, 355, 360, 387, 393, 401, 411], "q = (1/2, 1/2, 1/2)": [40, 52, 58, 74, 78, 80, 89, 93, 99, 113, 127, 128, 138, 145, 152, 156, 160, 165, 169, 174, 181, 202, 210, 211, 356, 360, 387, 390, 400, 414]}, "dispersion_cm-1": {"(ζ, 0, 0)": {"ζ = 0": [0, 0, 0, 32, 50, 55, 66, 72, 76, 86, 98, 103, 115, 117, 119, 136, 145, 155, 161, 170, 196, 198, 209, 223, 315, 318, 403, 406, 451, 458], "ζ = 1/2*": [-15, 21, 31, 34, 45, 59, 61, 78, 81, 85, 100, 104, 107, 115, 118, 136, 145, 149, 161, 168, 190, 206, 209, 220, 315, 318, 403, 412, 452, 457], "ζ = 5/6*": [-19, 28, 36, 39, 57, 57, 61, 74, 79, 86, 96, 106, 107, 110, 123, 136, 141, 145, 158, 170, 186, 206, 214, 218, 315, 319, 404, 416, 453, 457], "ζ = 1": [-19, 29, 36, 40, 56, 58, 64, 71, 79, 86, 96, 107, 108, 109, 125, 136, 140, 145, 157, 170, 185, 206, 215, 218, 315, 319, 404, 417, 453, 457]}, "(0, ζ, 0)": {"ζ = 0": [0, 0, 0, 32, 45, 50, 66, 76, 78, 86, 87, 104, 114, 115, 119, 136, 155, 159, 161, 170, 187, 198, 208, 223, 318, 349, 393, 403, 449, 458], "ζ = 1/2*": [41, 52, 59, 71, 74, 83, 91, 94, 98, 115, 124, 134, 137, 145, 151, 159, 160, 162, 166, 175, 183, 201, 209, 212, 356, 359, 387, 392, 401, 410], "ζ = 11/12*": [-22, 36, 39, 43, 57, 65, 70, 74, 85, 89, 95, 105, 112, 117, 125, 137, 139, 151, 157, 168, 184, 205, 213, 217, 322, 326, 404, 416, 448, 451], "ζ = 1": [-19, 29, 36, 40, 56, 58, 64, 71, 79, 86, 96, 107, 108, 109, 125, 136, 140, 145, 157, 170, 185, 206, 215, 218, 315, 319, 404, 417, 453, 457]}, "(0, 0, ζ)": {"ζ = 0": [0, 0, 0, 32, 46, 50, 66, 72, 76, 86, 87, 103, 115, 115, 119, 136, 145, 155, 159, 170, 195, 198, 212, 223, 315, 318, 397, 403, 458, 462], "ζ = 1/4*": [13, 14, 19, 31, 41, 54, 63, 74, 75, 83, 88, 103, 112, 118, 119, 137, 144, 156, 159, 171, 196, 198, 212, 223, 315, 317, 397, 404, 458, 461], "ζ = 1/2": [21, 23, 28, 29, 36, 56, 60, 72, 75, 82, 87, 103, 110, 118, 119, 137, 144, 156, 158, 171, 196, 198, 212, 223, 316, 316, 397, 404, 458, 461]}}, "density_of_states": {"bin_width_cm-1": 25, "percent_of_modes": [1, 6, 11, 12, 10, 11, 13, 5, 9, 0, 0, 0, 1, 2, 4, 5, 7, 2, 1], "percent_imaginary": 1.0}, "mean_frequency_cm-1": null, "zero_point_energy_meV_per_atom": null, "vibrational_entropy_J_per_K_mol_atoms": null, "isochoric_heat_capacity_J_per_K_mol_atoms": null}, "structure": {"cell": {"a": 13.063, "b": 3.724, "c": 10.424, "beta": 91.78}, "sites": [["In", "4i", 0.0912, 0, 0.4362], ["Si", "4i", 0.403, 0, 0.2054], ["Se", "4i", 0.1432, 0, 0.9197], ["Se", "4i", 0.3118, 0, 0.3888], ["Se", "4i", 0.4239, 0, 0.7574]], "relaxed_in": "r²SCAN+rVV10", "starting_structure": "a calculated one from the Alexandria database"}, "ground_state": {"method": "r²SCAN+rVV10", "program": "our DFT code", "energy_above_hull_meV_per_atom": 112, "magnetic_order": "none"}, "notes_on_the_results": {"notes": ["There are imaginary modes at 2 of the 6 wavevectors that were calculated. The lowest calculated mode is 19i cm⁻¹ at the zone-boundary point q = (1, 0, 0). It has 69% of its kinetic energy on In and 31% on Se. In moves furthest. So the crystal would probably distort at 0 K, unless zero-point motion prevents it. Heat can make such a structure stable, which harmonic phonons can't show.", "The sums over the modes don't count as values, since they need every mode to be real. With every imaginary mode, which is 1.0% of all, taken as a real one of the same size, the sums over the zone give a mean frequency of 174 cm⁻¹, a zero-point energy of 32.4 meV per atom, and at 298 K an entropy of 36.5 and a heat capacity of 23.0 J/(K·mol of atoms). The lowest gap in the spectrum runs from 223 to 315 cm⁻¹.", "The remaining notes are on the crystal's structure and ground state.", "The crystal lies 112 meV per atom above another structure of this formula, one built by analogy with a form of InSiTe₃, in space group P-31m.", "At its size, the gap in r²SCAN+rVV10 is typically 20 to 40% too narrow, by our tests, and can be under half the real one."]}, "run_times": {"this_property": ["Our DFT code, r²SCAN+rVV10 single point (10 atoms, 96 k-points): 18 s on 4 vCPUs (AMD EPYC).", "Our DFT code, r²SCAN+rVV10 single point, 82 runs: from 11 s (10 atoms, 96 k-points) to 34 s (20 atoms, 48 k-points) on 16 vCPUs (AMD EPYC), summing to 26 min.", "Our DFT code, r²SCAN DFPT permittivity and Born charges with their ground state (10 atoms, 96 k-points, further k-points of its own for the field's response): 38 s on 16 vCPUs (AMD EPYC).", "phonopy, phonon spectrum and thermal properties from given force constants (10 atoms): 3 s on 4 vCPUs (AMD EPYC).", "phonopy, phonon density of states from given force constants (10 atoms): 3 s on 4 vCPUs (AMD EPYC).", "phonopy, phonon dispersion from given force constants (10 atoms): 2 s on 4 vCPUs (AMD EPYC).", "Together these used 7.2 vCPU-hours."]}}